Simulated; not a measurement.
{"formula": "Zr4Fe2N", "space_group": "Fd-3m", "property": "orbital make-up of the electronic states", "method": {"name": "r²SCAN, with Löwdin's projections of the states", "program": "our DFT code", "known_error": "In our tests on 61 crystals, our DFT code and VASP agreed within 0.05 eV on a centre and 1 point on a share nine times in ten, but another choice of orbitals often changes a share by 10 to 60% of itself, and typically moves a centre by 0.1 eV, or by 0.3 for an early metal's d and 0.7 for a metal's p."}, "notes": ["Our DFT code projects the states on free atoms' orbitals, made orthogonal by Löwdin's method, and our own script averages over energy, so counts and shares are approximate.", "A shell's centre is the mean energy of the middle 80% of its filled states, over all its element's atoms, and its marks are the means around their 10% and 90% points. Its count includes its share of the bonds, so a formally empty shell has one too.", "What a shell has below the lowest energy that is counted, as in the 2s bands of N, O and F, is left out, so its count can be short.", "Energies are from the Fermi level, and states are counted down to −12 eV. A shell may have gaps between its marks, so its centre is a mean and needn't be a level. Weight in a distant band can pull a mark far out, and the centre too.", "Densities of states are of both spins, and are converged to about 5%, except beside narrow peaks and in dips. Those at the Fermi level are averaged over about 0.1 eV, so beside a steep edge they take in its tail.", "The rest of the states lies in shells that aren't named, such as most elements' outer s, or in no orbital, as between the atoms. Most metals' empty p shells aren't projected on, so their neighbours' counts and shares take in part of that weight.", "The remaining notes are on the crystal's structure and ground state.", "r²SCAN can give a metal moments that are too large, or that the real one lacks, and can choose the wrong order."], "caution": "The crystal's structure or ground state is in some doubt; see the notes after the results.", "structure": {"origin_choice": 2, "cell": {"a": 12.255}, "sites": [["Zr", "16c", 0, 0, 0], ["Zr", "48f", 0.441, 0.125, 0.125], ["Fe", "32e", 0.2064, 0.2064, 0.2064], ["N", "16d", 0.5, 0.5, 0.5]], "relaxed_in": "r²SCAN", "starting_structure": "a calculated one from the Materials Project"}, "values": {"filled_shells": {"Zr 4d": {"electrons_per_atom": 3.0, "centre_eV": -1.97, "lower_mark_eV": -4.5, "upper_mark_eV": -0.4}, "Fe 3d": {"electrons_per_atom": 6.7, "centre_eV": -2.34, "lower_mark_eV": -3.6, "upper_mark_eV": -0.6}, "N 2p": {"electrons_per_atom": 4.1, "centre_eV": -4.6, "lower_mark_eV": -5.7, "upper_mark_eV": -3.0}}, "states_at_the_fermi_level_per_eV_per_atom": 0.72, "mean_states_per_eV_per_atom_in_ranges_from_the_fermi_level": {"−1.5 to 0 eV": 1.0, "−0.3 to 0 eV": 0.78, "0 to 0.3 eV": 0.68, "0 to 1.5 eV": 0.83}, "shares_at_the_fermi_level_percent": {"Zr 4d": 49, "Fe 3d": 33, "N 2p": 1, "the rest": 16}, "states_at_the_fermi_level_per_eV_per_atom_of_its_element": {"Zr 4d": 0.62, "Fe 3d": 0.84, "N 2p": 0.063}}, "ground_state": {"method": "r²SCAN", "program": "our DFT code", "energy_above_hull_meV_per_atom": 55, "magnetic_order": "antiferromagnetic"}, "notes_on_the_results": {"notes": ["Within 1.5 eV of the Fermi level the density of states, per eV and atom and averaged over about 0.1 eV, is highest (1.29) at −0.65 eV. Within 1.5 eV of the Fermi level it is lowest (0.64) at +0.15 eV.", "The remaining notes are on the crystal's structure and ground state.", "In its magnetic order, a distortion strains the crystal by up to 0.3% and shifts atoms by up to 0.03 Å, which is averaged out in the structure that is given."]}, "run_times": {"this_property": ["Our DFT code, r²SCAN single point with density of states (56 atoms, 48 k-points, 384-point k-mesh for the density of states, spin-polarised): 19 min on 16 vCPUs (AMD EPYC)."]}}